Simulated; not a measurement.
{"formula": "BaCaAl4O8", "space_group": "Imm2", "property": "shifts of the vibrations at Γ with pressure", "method": {"name": "harmonic modes at Γ, from force constants by perturbation theory in r²SCAN, in cells with 2% less and more volume, with the shape and atoms relaxed", "program": "The DFT code, with our own scripts for the modes and their slopes", "known_error": "In our tests on 14 insulators without moments, half of 62 measured slopes, all under 10 cm⁻¹ per GPa, were met within 0.4, and nine in ten within 1.1."}, "notes": ["A Grüneisen parameter is −d ln ν/d ln V, and a slope is that times the frequency over the bulk modulus, both at zero pressure and 0 K.", "In our tests, two codes' Grüneisen parameters differed by up to 0.15 for lines above 170 cm⁻¹, and mostly by up to 0.4 for those from 90 to 150, and none under 90 was compared. For a line near 90 cm⁻¹ that pressure softens fast, they were −5.9 and −4.4.", "Polar modes are taken at their transverse frequencies.", "The remaining notes are on the crystal's structure and ground state.", "The gap in r²SCAN is typically 20 to 30% too narrow, by our tests."], "values": {"highest_mode_slope_cm-1_per_GPa": 4.9, "highest_mode_gruneisen_parameter": 0.51, "least_gruneisen_parameter_of_modes_from_50_cm-1": -0.05, "modes": [{"frequency_cm-1": 85, "symmetry": "A1", "allowed_in": "Raman and infrared", "gruneisen_parameter": 3.4, "slope_cm-1_per_GPa": 3.0, "kinetic_energy_and_motion": "Ba 66%, O 16%"}, {"frequency_cm-1": 106, "symmetry": "B2", "allowed_in": "Raman and infrared", "gruneisen_parameter": 2.1, "slope_cm-1_per_GPa": 2.4, "kinetic_energy_and_motion": "Ba 62%, O 16%"}, {"frequency_cm-1": 113, "symmetry": "B1", "allowed_in": "Raman and infrared", "gruneisen_parameter": 3.8, "slope_cm-1_per_GPa": 4.5, "kinetic_energy_and_motion": "Ba 62%, O 24%"}, {"frequency_cm-1": 155, "symmetry": "B1", "allowed_in": "Raman and infrared", "gruneisen_parameter": 2.7, "slope_cm-1_per_GPa": 4.4, "kinetic_energy_and_motion": "Ca 60%, O 34%"}, {"frequency_cm-1": 167, "symmetry": "A1", "allowed_in": "Raman and infrared", "gruneisen_parameter": 1.0, "slope_cm-1_per_GPa": 1.7, "kinetic_energy_and_motion": "O 64%, Ca 30%"}, {"frequency_cm-1": 191, "symmetry": "B2", "allowed_in": "Raman and infrared", "gruneisen_parameter": 1.2, "slope_cm-1_per_GPa": 2.4, "kinetic_energy_and_motion": "O 52%, Ca 29%, Al 15%"}, {"frequency_cm-1": 208, "symmetry": "B2", "allowed_in": "Raman and infrared", "gruneisen_parameter": 2.43, "slope_cm-1_per_GPa": 5.3, "kinetic_energy_and_motion": "O 73%, Ca 27%"}, {"frequency_cm-1": 218, "symmetry": "A2", "allowed_in": "Raman", "gruneisen_parameter": 0.34, "slope_cm-1_per_GPa": 0.8, "kinetic_energy_and_motion": "Al 55%, O 45%"}, {"frequency_cm-1": 229, "symmetry": "A1", "allowed_in": "Raman and infrared", "gruneisen_parameter": 1.88, "slope_cm-1_per_GPa": 4.5, "kinetic_energy_and_motion": "O 70%, Ca 23%"}, {"frequency_cm-1": 231, "symmetry": "B1", "allowed_in": "Raman and infrared", "gruneisen_parameter": 1.34, "slope_cm-1_per_GPa": 3.3, "kinetic_energy_and_motion": "O 70%, Ca 19%"}, {"frequency_cm-1": 256, "symmetry": "A2", "allowed_in": "Raman", "gruneisen_parameter": 0.45, "slope_cm-1_per_GPa": 1.2, "kinetic_energy_and_motion": "O 69%, Al 31%"}, {"frequency_cm-1": 264, "symmetry": "B2", "allowed_in": "Raman and infrared", "gruneisen_parameter": 0.76, "slope_cm-1_per_GPa": 2.1, "kinetic_energy_and_motion": "O 59%, Al 21%, Ca 20%"}, {"frequency_cm-1": 276, "symmetry": "A2", "allowed_in": "Raman", "gruneisen_parameter": -0.05, "slope_cm-1_per_GPa": -0.1, "kinetic_energy_and_motion": "O 54%, Al 46%"}, {"frequency_cm-1": 281, "symmetry": "A1", "allowed_in": "Raman and infrared", "gruneisen_parameter": 1.54, "slope_cm-1_per_GPa": 4.5, "kinetic_energy_and_motion": "O 63%, Ca 31%"}, {"frequency_cm-1": 312, "symmetry": "B1", "allowed_in": "Raman and infrared", "gruneisen_parameter": 1.04, "slope_cm-1_per_GPa": 3.4, "kinetic_energy_and_motion": "O 60%, Al 32%"}, {"frequency_cm-1": 327, "symmetry": "A2", "allowed_in": "Raman", "gruneisen_parameter": 0.26, "slope_cm-1_per_GPa": 0.9, "kinetic_energy_and_motion": "Al 62%, O 38%"}, {"frequency_cm-1": 358, "symmetry": "A1", "allowed_in": "Raman and infrared", "gruneisen_parameter": 0.42, "slope_cm-1_per_GPa": 1.6, "kinetic_energy_and_motion": "O 85%, Al 15%"}, {"frequency_cm-1": 361, "symmetry": "B2", "allowed_in": "Raman and infrared", "gruneisen_parameter": 1.0, "slope_cm-1_per_GPa": 3.8, "kinetic_energy_and_motion": "O 72%, Al 28%"}, {"frequency_cm-1": 375, "symmetry": "B1", "allowed_in": "Raman and infrared", "gruneisen_parameter": 0.55, "slope_cm-1_per_GPa": 2.2, "kinetic_energy_and_motion": "O 77%, Al 19%"}, {"frequency_cm-1": 378, "symmetry": "A1", "allowed_in": "Raman and infrared", "gruneisen_parameter": 0.54, "slope_cm-1_per_GPa": 2.1, "kinetic_energy_and_motion": "O 77%, Al 23%"}, {"frequency_cm-1": 445, "symmetry": "B1", "allowed_in": "Raman and infrared", "gruneisen_parameter": 0.34, "slope_cm-1_per_GPa": 1.6, "kinetic_energy_and_motion": "O 53%, Al 47%"}, {"frequency_cm-1": 456, "symmetry": "B2", "allowed_in": "Raman and infrared", "gruneisen_parameter": 0.31, "slope_cm-1_per_GPa": 1.5, "kinetic_energy_and_motion": "O 65%, Al 33%"}, {"frequency_cm-1": 464, "symmetry": "A1", "allowed_in": "Raman and infrared", "gruneisen_parameter": 0.67, "slope_cm-1_per_GPa": 3.3, "kinetic_energy_and_motion": "O 74%, Al 26%"}, {"frequency_cm-1": 490, "symmetry": "A1", "allowed_in": "Raman and infrared", "gruneisen_parameter": 0.95, "slope_cm-1_per_GPa": 4.9, "kinetic_energy_and_motion": "O 78%, Al 22%"}, {"frequency_cm-1": 539, "symmetry": "A2", "allowed_in": "Raman", "gruneisen_parameter": 1.09, "slope_cm-1_per_GPa": 6.2, "kinetic_energy_and_motion": "O 72%, Al 28%; stretches Al–O"}, {"frequency_cm-1": 580, "symmetry": "B2", "allowed_in": "Raman and infrared", "gruneisen_parameter": 0.54, "slope_cm-1_per_GPa": 3.3, "kinetic_energy_and_motion": "Al 61%, O 38%"}, {"frequency_cm-1": 617, "symmetry": "A1", "allowed_in": "Raman and infrared", "gruneisen_parameter": 0.61, "slope_cm-1_per_GPa": 4.0, "kinetic_energy_and_motion": "Al 68%, O 31%; stretches Al–O"}, {"frequency_cm-1": 626, "symmetry": "B1", "allowed_in": "Raman and infrared", "gruneisen_parameter": 0.6, "slope_cm-1_per_GPa": 4.0, "kinetic_energy_and_motion": "O 57%, Al 43%; stretches Al–O"}, {"frequency_cm-1": 664, "symmetry": "B2", "allowed_in": "Raman and infrared", "gruneisen_parameter": 0.83, "slope_cm-1_per_GPa": 5.8, "kinetic_energy_and_motion": "Al 57%, O 43%; stretches Al–O"}, {"frequency_cm-1": 676, "symmetry": "A1", "allowed_in": "Raman and infrared", "gruneisen_parameter": 0.76, "slope_cm-1_per_GPa": 5.4, "kinetic_energy_and_motion": "Al 61%, O 38%; stretches Al–O"}, {"frequency_cm-1": 677, "symmetry": "B1", "allowed_in": "Raman and infrared", "gruneisen_parameter": 0.74, "slope_cm-1_per_GPa": 5.3, "kinetic_energy_and_motion": "Al 55%, O 44%; stretches Al–O"}, {"frequency_cm-1": 782, "symmetry": "A2", "allowed_in": "Raman", "gruneisen_parameter": 0.59, "slope_cm-1_per_GPa": 4.9, "kinetic_energy_and_motion": "O 72%, Al 28%; stretches Al–O"}, {"frequency_cm-1": 786, "symmetry": "B2", "allowed_in": "Raman and infrared", "gruneisen_parameter": 0.46, "slope_cm-1_per_GPa": 3.8, "kinetic_energy_and_motion": "O 77%, Al 23%; stretches Al–O"}, {"frequency_cm-1": 793, "symmetry": "A1", "allowed_in": "Raman and infrared", "gruneisen_parameter": 0.65, "slope_cm-1_per_GPa": 5.4, "kinetic_energy_and_motion": "O 72%, Al 28%; stretches Al–O"}, {"frequency_cm-1": 798, "symmetry": "B1", "allowed_in": "Raman and infrared", "gruneisen_parameter": 0.55, "slope_cm-1_per_GPa": 4.7, "kinetic_energy_and_motion": "O 70%, Al 30%; stretches Al–O"}, {"frequency_cm-1": 802, "symmetry": "B2", "allowed_in": "Raman and infrared", "gruneisen_parameter": 0.51, "slope_cm-1_per_GPa": 4.3, "kinetic_energy_and_motion": "O 75%, Al 25%; stretches Al–O"}, {"frequency_cm-1": 814, "symmetry": "A2", "allowed_in": "Raman", "gruneisen_parameter": 0.6, "slope_cm-1_per_GPa": 5.1, "kinetic_energy_and_motion": "O 69%, Al 31%; stretches Al–O"}, {"frequency_cm-1": 885, "symmetry": "B1", "allowed_in": "Raman and infrared", "gruneisen_parameter": 0.57, "slope_cm-1_per_GPa": 5.3, "kinetic_energy_and_motion": "O 81%, Al 19%; stretches Al–O"}, {"frequency_cm-1": 898, "symmetry": "A2", "allowed_in": "Raman", "gruneisen_parameter": 0.51, "slope_cm-1_per_GPa": 4.9, "kinetic_energy_and_motion": "O 81%, Al 19%; stretches Al–O"}], "bulk_modulus_GPa": 95, "percent_change_of_axes_for_1_percent_of_volume": {"a": 0.4, "b": 0.26, "c": 0.34}}, "structure": {"cell": {"a": 8.147, "b": 9.03, "c": 5}, "sites": [["Ba", "2a", 0, 0, 0], ["Ca", "2b", 0, 0.5, 0.4321], ["Al", "8e", 0.2047, 0.333, 0.9572], ["O", "4c", 0.2046, 0, 0.5592], ["O", "4d", 0, 0.3304, 0.0639], ["O", "8e", 0.2077, 0.3253, 0.6048]], "relaxed_in": "r²SCAN", "starting_structure": "a calculated one, made by putting other elements into a structure from the Materials Project or the Crystallography Open Database and relaxing it with the learned potential PET-OMat"}, "ground_state": {"method": "r²SCAN", "program": "dft", "energy_above_hull_meV_per_atom": 0, "magnetic_order": "none"}, "notes_on_the_results": {"notes": ["A separate calculation of its harmonic spectrum, by frozen waves, found no imaginary mode at its own wavevectors."]}, "run_times": {"this_property": ["r²SCAN relaxation in a fixed cell, 6 runs (14 atoms, 256 k-points): from 9 s (2 steps) to 27 s (4 steps) on 16 vCPUs (AMD EPYC), summing to 95 s.", "r²SCAN DFPT Γ-point phonons with their ground state, 3 runs (14 atoms, 45 k-points): 15 to 18 s each on 16 vCPUs (Intel Xeon), summing to 51 s.", "Together these used 39 vCPU-minutes."]}}